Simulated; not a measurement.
{"formula": "CaLaPdAu", "space_group": "Amm2", "property": "optical response and colour of a metal", "method": {"name": "r²SCAN", "program": "dft", "known_error": "In our tests on 21 metals, its reflectance near 633 nm missed the measured one by 4 percentage points in the median, but by 19 to 28 in copper, TiN and AuAl₂, and in an earlier test by 38 in VN."}, "notes": ["The spectrum is that of independent particles, without local fields or spin–orbit coupling. The free electrons' damping isn't calculated, but taken as 0.1 eV. The transitions between bands are smeared by 0.1 eV, and their lifetimes, which would smooth peaks and dips, are left out.", "A reflectance is a flat surface's at normal incidence, and the colour is that of its mirror reflection in daylight. They and ε are means over polarisations. The film is free-standing and has that mean ε, and the sunlight is AM1.5G. The sphere is far smaller than the wavelength, and a value for a range is a mean over photon energy.", "r²SCAN puts the filled d bands of Au too high, so any transitions from them begin too low, in a true metal by some tenths of an eV. r²SCAN misplaces the f levels of La, so the transitions from or to them are unreliable.", "The lowest plasmon is taken as the first energy at which ε₁ rises through zero with an ε₂ under 2, or under 5 if that zero is sharp. The strongest peak of energy loss can lie far higher. Over 8 eV ε₁ often grazes zero, so the plasmon can be many eV wide, and another zero could have counted. Its energy hasn't been tested against measurement."], "values": {"unscreened_plasma_energy_of_free_electrons_eV": 3.98, "least_unscreened_plasma_energy_over_polarisations_eV": 3.03, "polarisation_of_plasmon_and_onset": "along a", "lowest_plasmon_eV": 11.08, "interband_onset_eV": null, "reflectance_percent": {"450 nm": 46, "550 nm": 46, "633 nm": 45, "650 nm": 45}, "permittivity_at_633_nm": {"ε1": -0.35, "ε2": 11}, "interband_ε2": {"0.5 eV": 52, "0.75 eV": 44, "1 eV": 32, "1.25 eV": 17, "1.5 eV": 11, "2 eV": 11, "3 eV": 8.8, "5 eV": 6.4}, "plasmonic_quality_−ε1/ε2_at_633_nm": 0.03, "colour_CIELAB": {"L*": 74, "a*": -2, "b*": 0, "C*": 2}, "sunlight_absorbed_by_an_opaque_piece_percent": 43, "daylight_through_a_10_nm_film_percent": 35, "width_of_hyperbolic_range_eV": 0.0, "absorption_of_a_small_sphere_in_water_um2_per_um3": {"400 to 700 nm": 23, "700 to 1350 nm": 8.6}, "mean_interband_ε2_from_800_to_2500_nm": 30}, "structure": {"cell": {"a": 4.5, "b": 4.017, "c": 11.274}, "sites": [["Ca", "2a", 0, 0, 0], ["La", "2b", 0.5, 0, 0.2746], ["Pd", "2a", 0, 0, 0.7241], ["Au", "2b", 0.5, 0, 0.5561]], "relaxed_in": "r²SCAN", "starting_structure": "a calculated one from the Alexandria database"}, "ground_state": {"method": "r²SCAN", "program": "dft", "energy_above_hull_meV_per_atom": 3, "magnetic_order": "none"}, "notes_on_the_results": {"notes": ["The free electrons' plasma energy is 3.98 eV (4.5 along a, 4.2 along b and 3.0 along c). The plasmon is given for light polarised along a, where the crystal conducts best. That polarisation's ε₁ first rises through zero at 6.92 eV, but with an ε₂ of 3.0 that is too damped to count as a plasmon. With such a loss a zero counts only if its width is under a fifth of its energy, and this one's width is 1.68 eV. The lowest zero that is sharp, or has little loss, is the plasmon at 11.08 eV.", "For light polarised along a, the ε₂ of the transitions between bands is already over 1 at 0.3 eV, the lowest energy that is looked at, so no onset is given. A clear window, in which it stays under 1 just above the plasmon, is looked for only where the plasmon lies under 5 eV.", "At 633 nm, by axis, ε is −1.5 + 13i along a, −0.90 + 11i along b and 1.4 + 10i along c. Depending on the polarisation, it reflects 49% along a, 45% along b and 40% along c, a contrast of 9 points.", "The absorption of a small sphere of it in water has no strong, clear peak between 0.5 and 5 eV, but rises to 62 μm² per μm³ by 5 eV. The sphere's plasmon needs ε₁ near −3.5 and a small ε₂.", "From 4.37 eV to 5.34 eV, ε₁ is negative for one polarisation and positive for another, and that is the widest of several such stretches. But to count as hyperbolic it has to be larger in size than ε₂ in both, and no such range is 0.05 eV wide. Within that stretch it comes nearest at 5.03 eV, where ε is −1.0 + 6.7i along a, 1.0 + 6.7i along b and 0.37 + 5.9i along c."]}, "run_times": {"this_property": ["r²SCAN single point with independent-particle optics (4 atoms, 576 k-points, 81 bands, k·p interpolation between the k-points): 83 s on 4 vCPUs (AMD EPYC)."]}}